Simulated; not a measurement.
{"formula": "Ca2Ga2Se2S3", "space_group": "P-3m1", "property": "phonon spectrum", "method": {"name": "harmonic phonons by finite displacements in r²SCAN+rVV10", "program": "The DFT code for the forces and phonopy 4.13 for the interpolation, with our own scripts for the force constants and sums", "known_error": "In our tests of r²SCAN on insulators without moments, the highest optical frequency at Γ, without any longitudinal shift, was typically 1.3% from the measured one (91 crystals) and the entropy at 298 K 1.2% (62), with nine in ten within about 6 and 4%, but one soft polar mode was 30% too low."}, "notes": ["The force constants are from frozen waves at 4 distinct wavevectors, on a superlattice that is at least 7 Å across.", "The LO–TO splitting is from Born charges and ε∞ found by perturbation theory with r²SCAN.", "The sums over the modes are given whether or not the crystal survives to each temperature, and leave out anharmonicity and thermal expansion.", "An instability between the calculated wavevectors could be missed, as could a weak one to a uniform strain.", "The Debye temperature is that of a Debye spectrum with the same mean frequency, and can lie far from the usual one, which rests on the sound waves.", "The dispersion's lines are in the reciprocal axes of the conventional cell, and run from Γ up to the wave that doubles the primitive cell. A point with * is interpolated, which is least sure for the lowest branches, and can make a real mode imaginary. At ζ = 0 the longitudinal modes have their shift for that direction. On a superlattice under 10 Å across, a low mode with * can be off by half or more, as one was in our test of HfVGe.", "The remaining notes are on the crystal's structure and ground state.", "The gap in r²SCAN+rVV10 is typically 20 to 30% too narrow, by our tests."], "caution": "Some of these results are doubtful; see the notes after them.", "structure": {"cell": {"a": 3.933, "c": 16.138}, "sites": [["Ca", "2d", "1/3", "2/3", 0.1033], ["Ga", "2d", "1/3", "2/3", 0.6662], ["Se", "2d", "1/3", "2/3", 0.3991], ["S", "1a", 0, 0, 0], ["S", "2d", "1/3", "2/3", 0.8012]], "relaxed_in": "r²SCAN+rVV10", "starting_structure": "a calculated one, made by putting other elements into a structure from the Materials Project or the Crystallography Open Database and relaxing it with the learned potential PET-OMat"}, "values": {"has_imaginary_modes": false, "highest_frequency_cm-1": 467, "optical_frequencies_at_gamma_cm-1": [34, 34, 49, 49, 70, 100, 100, 144, 185, 185, 188, 188, 190, 190, 204, 228, 230, 230, 249, 249, 284, 317, 435, 467], "frequencies_at_zone_boundary_cm-1": {"A": [16, 16, 27, 27, 29, 50, 50, 61, 100, 100, 148, 185, 185, 188, 188, 190, 190, 203, 230, 230, 230, 249, 249, 284, 343, 467, 467], "L": [78, 80, 94, 97, 99, 105, 115, 117, 145, 149, 177, 180, 187, 198, 205, 210, 220, 221, 240, 247, 253, 257, 270, 275, 282, 409, 410], "M": [79, 79, 90, 99, 99, 107, 114, 117, 146, 148, 178, 180, 186, 198, 205, 213, 216, 222, 240, 248, 252, 257, 270, 275, 282, 409, 410]}, "dispersion_cm-1": {"(ζ, 0, 0)": {"ζ = 0": [0, 0, 0, 34, 34, 49, 51, 70, 100, 100, 144, 185, 188, 188, 188, 190, 204, 206, 228, 230, 230, 249, 284, 306, 317, 435, 467], "ζ = 1/4*": [56, 60, 61, 69, 85, 87, 100, 106, 122, 156, 165, 182, 183, 184, 194, 210, 215, 221, 232, 233, 256, 260, 264, 264, 309, 421, 427], "ζ = 1/2": [79, 79, 90, 99, 99, 107, 114, 117, 146, 148, 178, 180, 186, 198, 205, 213, 216, 222, 240, 248, 252, 257, 270, 275, 282, 409, 410]}, "(ζ, ζ, 0)": {"ζ = 0": [0, 0, 0, 34, 34, 49, 51, 70, 100, 100, 144, 185, 188, 188, 188, 190, 204, 206, 228, 230, 230, 249, 284, 306, 317, 435, 467], "ζ = 1/3*": [89, 89, 91, 91, 128, 128, 130, 135, 147, 170, 188, 188, 193, 195, 196, 196, 216, 227, 227, 240, 240, 267, 267, 271, 272, 407, 407], "ζ = 1/2": [79, 79, 90, 99, 99, 107, 114, 117, 146, 148, 178, 180, 186, 198, 205, 213, 216, 222, 240, 248, 252, 257, 270, 275, 282, 409, 410]}, "(0, 0, ζ)": {"ζ = 0": [0, 0, 0, 34, 34, 49, 49, 70, 100, 100, 146, 185, 185, 188, 188, 190, 190, 204, 230, 230, 230, 249, 249, 284, 343, 467, 467], "ζ = 1/4*": [10, 10, 19, 31, 31, 50, 50, 66, 100, 100, 147, 185, 185, 188, 188, 190, 190, 203, 230, 230, 230, 249, 249, 284, 343, 467, 467], "ζ = 1/2": [16, 16, 27, 27, 29, 50, 50, 61, 100, 100, 148, 185, 185, 188, 188, 190, 190, 203, 230, 230, 230, 249, 249, 284, 343, 467, 467]}}, "density_of_states": {"bin_width_cm-1": 25, "percent_of_modes": [0, 2, 5, 12, 10, 6, 3, 15, 13, 10, 11, 3, 1, 0, 0, 0, 6, 1, 0]}, "mean_frequency_cm-1": 193, "mean_frequency_by_element_cm-1": {"Ca": 202, "Ga": 171, "Se": 145, "S": 235}, "debye_temperature_of_the_mean_frequency_K": 371, "widest_gap_cm-1": 64, "branch_groups": [{"branches": 25, "range_cm-1": [0, 343], "kinetic_energy_percent": {"S": 30, "Se": 24, "Ca": 24, "Ga": 22}}, {"branches": 2, "range_cm-1": [407, 467], "kinetic_energy_percent": {"S": 76, "Ga": 23}}], "zero_point_energy_meV_per_atom": 36.0, "vibrational_free_energy_meV_per_atom": {"50 K": 36, "100 K": 32, "200 K": 15, "298 K": -12, "600 K": -138, "1000 K": -363}, "vibrational_entropy_J_per_K_mol_atoms": {"50 K": 2.9, "100 K": 9.8, "200 K": 22.2, "298 K": 31.0, "600 K": 47.6, "1000 K": 60.2}, "isochoric_heat_capacity_J_per_K_mol_atoms": {"50 K": 6.0, "100 K": 14.1, "200 K": 20.9, "298 K": 22.9, "600 K": 24.4, "1000 K": 24.7}, "isochoric_specific_heat_at_298_K_J_per_g_K": 0.435, "mean_on_site_force_constant_N_per_m": {"Ca": 109, "Ga": 157, "Se": 113, "S": 124}, "rms_displacement_along_one_axis_at_298_K_Å": {"Ca": 0.099, "Ga": 0.103, "Se": 0.1, "S": 0.103}, "rms_displacement_along_one_axis_at_0_K_Å": {"Ca": 0.05, "Ga": 0.045, "Se": 0.043, "S": 0.054}, "rms_displacement_by_axis_at_298_K_Å": {"Ca": {"c": 0.104, "perpendicular to c": 0.096}, "Ga": {"c": 0.104, "perpendicular to c": 0.103}, "Se": {"c": 0.106, "perpendicular to c": 0.097}, "S": {"c": 0.098, "perpendicular to c": 0.105}}}, "ground_state": {"method": "r²SCAN+rVV10", "program": "dft", "energy_above_hull_meV_per_atom": 35, "magnetic_order": "none"}, "notes_on_the_results": {"notes": ["The optical frequencies at Γ are without the shift of the longitudinal modes, which takes none above the highest.", "The zone's boundary is listed only where a wave doubles the cell. The softest mode there has 29% of its kinetic energy on Se, 26% on Ga, 25% on S and 21% on Ca, and moves the atoms mostly perpendicular to c.", "The displacements are rough, since they rest on long waves that slide layers, chains or molecules past one another."]}, "run_times": {"this_property": ["r²SCAN+rVV10 single point (9 atoms, 128 k-points): 15 s on 4 vCPUs (AMD EPYC).", "r²SCAN+rVV10 single point, 35 runs: from 7 s (9 atoms, 128 k-points) to 18 s (18 atoms, 64 k-points) on 16 vCPUs (AMD EPYC), summing to 7.7 min.", "r²SCAN DFPT permittivity and Born charges with their ground state (9 atoms, 144 k-points, further k-points of its own for the field's response): 27 s on 16 vCPUs (AMD EPYC).", "phonopy, phonon spectrum and thermal properties from given force constants (9 atoms): 3 s on 4 vCPUs (AMD EPYC).", "phonopy, phonon density of states from given force constants (9 atoms): 2 s on 4 vCPUs (AMD EPYC).", "phonopy, phonon dispersion from given force constants (9 atoms): 2 s on 4 vCPUs (AMD EPYC).", "Together these used 2.2 vCPU-hours."]}}